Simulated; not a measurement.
{"formula": "C20H40N4P2", "space_group": "P-1", "property": "spin–orbit splittings at the band edges", "method": {"name": "r²SCAN with spin–orbit coupling", "program": "dft", "known_error": "In our tests on 11 semiconductors with no atom heavier than tellurium, r²SCAN's split-off energies were typically 5% under the measured ones (in Carrier and Wei, arXiv:cond-mat/0403409), while its gaps are usually too narrow, and its spin splittings have had only one test against measurement (Sakano et al., arXiv:1205.3005)."}, "notes": ["The bands, and so the gap, were made self-consistent with spin–orbit coupling, with no atom moved.", "The crystal has an inversion, which with time reversal keeps every level twofold, so no band's spins are split.", "Coordinates of k are in the reciprocal axes of the conventional cell.", "The remaining notes are on the crystal's structure and ground state.", "In a crystal of molecules, the gap in r²SCAN+rVV10 was typically 35 to 45% narrower than by G₀W₀ in our tests."], "values": {"r²SCAN_gap_without_the_coupling_eV": 2.99, "r²SCAN_gap_with_the_coupling_eV": 2.99, "valence_top_at": "zone-boundary point k = (0, 0.5, 0.5)", "conduction_bottom_at": "zone-boundary point k = (0.5, 0, 0.5)", "valence_spin_splitting_meV": 0, "valence_spin_splitting_coefficient_α_eV_Å": 0, "conduction_spin_splitting_meV": 0, "conduction_spin_splitting_coefficient_α_eV_Å": 0}, "structure": {"cell": {"a": 6.145, "b": 9.635, "c": 10.141, "alpha": 74.23, "beta": 73.42, "gamma": 87.35}, "sites": [["C", "2i", -0.0091, 0.0716, 0.2616], ["C", "2i", 0.0907, 0.336, 0.1517], ["C", "2i", 0.1729, 0.1899, 0.2223], ["C", "2i", 0.2, 0.6145, 0.3633], ["C", "2i", 0.2302, 0.1981, 0.3571], ["C", "2i", 0.3069, 0.7309, 0.0576], ["C", "2i", 0.3901, 0.419, 0.751], ["C", "2i", 0.4209, 0.7619, 0.9181], ["C", "2i", 0.4289, 0.6919, 0.2782], ["C", "2i", 0.5047, 0.2164, 0.6373], ["H", "2i", 0.0546, 0.6303, 0.7737], ["H", "2i", 0.0554, 0.9371, 0.8323], ["H", "2i", 0.0395, 0.3299, 0.0588], ["H", "2i", 0.0517, 0.9674, 0.3103], ["H", "2i", 0.0749, 0.2128, 0.4366], ["H", "2i", 0.0638, 0.6916, 0.3709], ["H", "2i", 0.1622, 0.9044, 0.6623], ["H", "2i", 0.1583, 0.5344, 0.3154], ["H", "2i", 0.1474, 0.6701, 0.106], ["H", "2i", 0.2268, 0.4186, 0.1159], ["H", "2i", 0.2051, 0.5577, 0.4713], ["H", "2i", 0.2224, 0.3654, 0.8008], ["H", "2i", 0.3074, 0.0991, 0.4028], ["H", "2i", 0.346, 0.2892, 0.3359], ["H", "2i", 0.3451, 0.1558, 0.6977], ["H", "2i", 0.3663, 0.7291, 0.8386], ["H", "2i", 0.3855, 0.4986, 0.6518], ["H", "2i", 0.3643, 0.8607, 0.3872], ["H", "2i", 0.4251, 0.4755, 0.8232], ["H", "2i", 0.4826, 0.2856, 0.5373], ["P", "2i", 0.3794, 0.0896, 0.9767], ["N", "2i", 0.3808, 0.1511, 0.123], ["N", "2i", 0.405, 0.7893, 0.1417]], "relaxed_in": "r²SCAN+rVV10", "starting_structure": "a measured one from the Crystallography Open Database"}, "ground_state": {"method": "r²SCAN+rVV10", "program": "dft", "energy_above_hull_meV_per_atom": 126, "magnetic_order": "none"}, "notes_on_the_results": {"notes": ["Without the coupling, neither edge is a threefold level that lies clear of the other bands, so no split-off energy is given.", "The remaining notes are on the crystal's structure and ground state.", "Its volume ends 6% smaller than in the measured structure from which it began. The calculation leaves out thermal and zero-point expansion."]}, "run_times": {"this_property": ["r²SCAN single point, 2 runs (66 atoms): 8 s (16 k-points) and 18 s (84 k-points) on 16 vCPUs (AMD EPYC).", "r²SCAN single point with band energies, 2 runs (66 atoms, 16 k-points): 10 s (bands at 36 k-points) and 23 s (bands at 86 k-points) on 16 vCPUs (AMD EPYC).", "r²SCAN+SOC single point with band energies (66 atoms, 16 k-points, with a search for the band edges over many further k-points): 25 s on 16 vCPUs (AMD EPYC).", "Together these used 22 vCPU-minutes."]}}